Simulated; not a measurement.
{"formula": "SnS2", "space_group": "R-3m", "property": "phonon spectrum", "method": {"name": "harmonic phonons by finite displacements in r²SCAN+rVV10", "program": "The DFT code for the forces and phonopy 4.13 for the interpolation, with our own scripts for the force constants and sums", "known_error": "In our tests of r²SCAN on insulators without moments, the highest optical frequency at Γ, without any longitudinal shift, was typically 1.3% from the measured one (91 crystals) and the entropy at 298 K 1.2% (62), with nine in ten within about 6 and 4%, but one soft polar mode was 30% too low."}, "notes": ["The force constants are from frozen waves at 8 distinct wavevectors, on a superlattice that is at least 14 Å across.", "The LO–TO splitting is from Born charges and ε∞ found by perturbation theory with r²SCAN.", "The sums over the modes are given whether or not the crystal survives to each temperature, and leave out anharmonicity and thermal expansion.", "An instability between the calculated wavevectors could be missed, as could a weak one to a uniform strain.", "The Debye temperature is that of a Debye spectrum with the same mean frequency, and can lie far from the usual one, which rests on the sound waves.", "The dispersion's lines are in the reciprocal axes of the conventional cell, and run from Γ up to the wave that doubles the primitive cell. A point with * is interpolated, which is least sure for the lowest branches, and can make a real mode imaginary. At ζ = 0 the longitudinal modes have their shift for that direction.", "Wavevectors q are in the reciprocal axes of the conventional cell.", "The values leave out spin–orbit coupling.", "The remaining notes are on the crystal's structure and ground state.", "The gap in r²SCAN+rVV10 is typically 20 to 30% too narrow, by our tests."], "structure": {"cell": {"a": 3.661, "c": 53.699}, "sites": [["Sn", "3a", 0, 0, 0], ["Sn", "6c", 0, 0, 0.4445], ["S", "6c", 0, 0, 0.1385], ["S", "6c", 0, 0, 0.2494], ["S", "6c", 0, 0, 0.3606]], "relaxed_in": "r²SCAN+rVV10", "starting_structure": "a calculated one from the Materials Cloud three-dimensional crystals database, as copied in the data set Massive Atomic Diversity"}, "values": {"has_imaginary_modes": false, "highest_frequency_cm-1": 362, "optical_frequencies_at_gamma_cm-1": [23, 23, 23, 23, 39, 40, 200, 200, 201, 201, 208, 208, 208, 208, 214, 214, 216, 216, 313, 314, 317, 344, 361, 361], "frequencies_at_zone_boundary_cm-1": {"q = (0, 0, 3/2)": [13, 13, 13, 13, 22, 23, 27, 27, 46, 200, 200, 204, 204, 205, 205, 211, 211, 213, 213, 216, 216, 312, 316, 316, 359, 360, 362], "q = (1/2, 0, 1/2)": [74, 76, 76, 98, 99, 99, 172, 174, 175, 189, 190, 200, 246, 250, 250, 256, 260, 260, 284, 289, 290, 308, 308, 310, 315, 316, 316], "q = (0, 1/2, 1)": [75, 75, 76, 98, 98, 99, 172, 173, 175, 186, 196, 197, 247, 248, 251, 257, 258, 262, 286, 287, 290, 308, 309, 310, 315, 316, 316]}, "dispersion_cm-1": {"(ζ, 0, 0)": {"ζ = 0": [0, 0, 0, 23, 23, 23, 23, 39, 39, 200, 200, 201, 201, 208, 208, 209, 214, 214, 216, 216, 313, 313, 314, 317, 344, 361, 361], "ζ = 3/4": [48, 49, 53, 74, 75, 77, 127, 129, 130, 192, 195, 201, 232, 236, 238, 252, 255, 258, 282, 287, 295, 306, 307, 310, 316, 325, 325], "ζ = 3/2": [75, 75, 76, 98, 98, 99, 172, 173, 175, 186, 196, 197, 247, 248, 251, 257, 258, 262, 286, 287, 290, 308, 309, 310, 315, 316, 316]}, "(ζ, ζ, 0)": {"ζ = 0": [0, 0, 0, 23, 23, 23, 23, 39, 39, 200, 200, 201, 201, 208, 208, 209, 214, 214, 216, 216, 313, 313, 314, 317, 344, 361, 361], "ζ = 1/3*": [79, 79, 81, 145, 145, 147, 147, 148, 148, 242, 244, 246, 248, 248, 253, 254, 259, 259, 284, 285, 286, 307, 307, 309, 309, 311, 311], "ζ = 1/2": [75, 75, 76, 98, 98, 99, 172, 173, 175, 186, 196, 197, 247, 248, 251, 257, 258, 262, 286, 287, 290, 308, 309, 310, 315, 316, 316]}, "(0, 0, ζ)": {"ζ = 0": [0, 0, 0, 23, 23, 23, 23, 39, 40, 200, 200, 201, 201, 208, 208, 209, 209, 214, 214, 216, 216, 313, 314, 317, 359, 361, 361], "ζ = 3/4*": [7, 7, 12, 19, 19, 26, 26, 32, 44, 200, 200, 202, 202, 206, 206, 210, 210, 213, 213, 216, 216, 313, 315, 317, 359, 360, 362], "ζ = 3/2": [13, 13, 13, 13, 22, 23, 27, 27, 46, 200, 200, 204, 204, 205, 205, 211, 211, 213, 213, 216, 216, 312, 316, 316, 359, 360, 362]}}, "density_of_states": {"bin_width_cm-1": 20, "percent_of_modes": [0, 2, 4, 8, 4, 4, 3, 4, 3, 3, 7, 6, 12, 6, 10, 19, 2, 1, 0]}, "mean_frequency_cm-1": 213, "mean_frequency_by_element_cm-1": {"Sn": 138, "S": 250}, "debye_temperature_of_the_mean_frequency_K": 408, "widest_gap_cm-1": 11, "branch_groups": [{"branches": 9, "range_cm-1": [0, 175], "kinetic_energy_percent": {"Sn": 79, "S": 21}}, {"branches": 18, "range_cm-1": [186, 362], "kinetic_energy_percent": {"S": 89, "Sn": 11}}], "zero_point_energy_meV_per_atom": 39.5, "vibrational_free_energy_meV_per_atom": {"50 K": 39, "100 K": 36, "200 K": 21, "298 K": -5, "600 K": -124, "1000 K": -341}, "vibrational_entropy_J_per_K_mol_atoms": {"50 K": 3.0, "100 K": 8.9, "200 K": 20.4, "298 K": 29.0, "600 K": 45.5, "1000 K": 58.1}, "isochoric_heat_capacity_J_per_K_mol_atoms": {"50 K": 5.2, "100 K": 12.5, "200 K": 20.2, "298 K": 22.6, "600 K": 24.3, "1000 K": 24.7}, "isochoric_specific_heat_at_298_K_J_per_g_K": 0.37, "mean_on_site_force_constant_N_per_m": {"Sn": 181, "S": 126}, "rms_displacement_along_one_axis_at_298_K_Å": {"Sn": 0.102, "S": 0.103}, "rms_displacement_along_one_axis_at_0_K_Å": {"Sn": 0.039, "S": 0.051}, "rms_displacement_by_axis_at_298_K_Å": {"Sn": {"c": 0.137, "perpendicular to c": 0.079}, "S": {"c": 0.119, "perpendicular to c": 0.094}}}, "measured": ["Measured on SnS2 (P-3m1): heat capacity 70.11 J/(mol K) (298.15 K, evaluated compilation).", "Measured on SnS2 (P-3m1): heat capacity 70.1 J/(mol K), or 23.4 J/(K·mol of atoms) (298.15 K).", "Measured on SnS2 (P-3m1): highest zone-centre phonon 339 cm⁻¹ (single crystal, room-temperature far-infrared reflectivity).", "Measured on SnS2 (P-3m1): standard entropy 87 J/(mol K) (298 K).", "Measured on SnS2 (trigonal, P-3m1): standard entropy 87 J/(mol K), or 29 J/(K·mol of atoms)."], "ground_state": {"method": "r²SCAN+rVV10", "program": "dft", "energy_above_hull_meV_per_atom": 0, "magnetic_order": "none"}, "notes_on_the_results": {"notes": ["The optical frequencies at Γ are without the shift of the longitudinal modes, which takes none above the highest.", "The zone's boundary is listed only where a wave doubles the cell. The softest mode there has 65% of its kinetic energy on Sn and 35% on S, and moves the atoms mostly perpendicular to c."]}, "run_times": {"this_property": ["r²SCAN+rVV10 single point (9 atoms, 512 k-points): 16 s on 4 vCPUs (AMD EPYC).", "r²SCAN+rVV10 single point, 68 runs: from 15 s (9 atoms, 512 k-points) to 92 s (36 atoms, 128 k-points) on 16 vCPUs (AMD EPYC), summing to 64 min.", "r²SCAN DFPT permittivity and Born charges with their ground state (9 atoms, 100 k-points, further k-points of its own for the field's response): 49 s on 4 vCPUs (Intel Xeon 6975P-C).", "phonopy, phonon spectrum and thermal properties from given force constants (9 atoms): 2 s on 4 vCPUs (AMD EPYC).", "phonopy, phonon density of states from given force constants (9 atoms): 2 s on 4 vCPUs (AMD EPYC).", "phonopy, phonon dispersion from given force constants (9 atoms): 2 s on 4 vCPUs (AMD EPYC).", "Together these used 17 vCPU-hours."]}}